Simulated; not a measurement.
{"formula": "MnBe12", "space_group": "I4/mmm", "property": "plasma frequency and Fermi velocity", "method": {"name": "r²SCAN", "program": "The DFT code and BoltzTraP2 26.3.1", "known_error": "In our tests on 28 metals, its plasma frequencies missed the measured ones by 13% in the median and were mostly too high, most of all in the magnets Fe and FeSn, at 1.7 and 2.6 times the measured."}, "notes": ["BoltzTraP2 interpolated the bands from 453 irreducible k-points. The sums over the Fermi surface are at 300 K, without spin–orbit coupling. The plasma frequency is Drude's, unscreened. All electrons are taken to have one mean free path λ, which isn't calculated. Correlations that make electrons heavier are left out.", "These are the figures of the magnetic order that is given, and can change much with that order.", "The remaining notes are on the crystal's structure and ground state.", "r²SCAN can give a metal moments that are too large, or that the real one lacks, and can choose the wrong order."], "values": {"plasma_frequency_eV": 4.16, "rms_fermi_velocity_1e5_m_per_s": 5.47, "resistivity_times_mean_free_path_1e-16_ohm_m2": 17.5, "lowest_plasma_frequency_eV": 3.75, "highest_plasma_frequency_eV": 4.88, "resistivity_times_mean_free_path_along_best_axis_1e-16_ohm_m2": 12.9, "resistivity_times_mean_free_path_along_worst_axis_1e-16_ohm_m2": 21.3, "spin_polarisation_of_current_percent": -17}, "structure": {"cell": {"a": 7.211, "c": 4.114}, "sites": [["Mn", "2a", 0, 0, 0], ["Be", "8f", 0.25, 0.25, 0.25], ["Be", "8i", 0.3482, 0, 0], ["Be", "8j", 0.2857, 0.5, 0]], "relaxed_in": "r²SCAN", "starting_structure": "a calculated one from the Materials Project"}, "ground_state": {"method": "r²SCAN", "program": "dft", "energy_above_hull_meV_per_atom": 9, "magnetic_order": "ferromagnetic"}, "notes_on_the_results": {"notes": ["The plasma frequency is 3.75 eV in the ab plane and 4.88 along c, with a root mean square of 4.16.", "The resistivity times λ is 21.3 × 10⁻¹⁶ Ω m² in the ab plane and 12.9 along c, with a harmonic mean of 17.5.", "The mean plasma frequency is 2.68 eV for the majority spin and 3.18 eV for the minority spin, which add in squares. In these sums the two spins have 0.10 and 0.09 states per eV and atom, with root-mean-square velocities of 4.85 and 6.10 × 10⁵ m/s. With one relaxation time, the current's spin polarisation is 17%, in favour of the minority spin."]}, "run_times": {"this_property": ["r²SCAN single point with band energies, 5 runs (13 atoms, 864 k-points, spin-polarised): from 8 s (bands at 84 k-points) to 13 s (bands at 320 k-points) on 16 vCPUs (AMD EPYC), summing to 54 s.", "BoltzTraP2, band interpolation and Boltzmann transport, 3 runs (13 atoms, 11 bands): from 12 s (84 irreducible k-points) to 14 s (453 irreducible k-points) on 4 vCPUs (AMD EPYC), summing to 39 s.", "Together these used 17 vCPU-minutes."]}}